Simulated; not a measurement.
{"formula": "V5Mo2Ir", "space_group": "I4/mmm", "property": "optical response and colour of a metal", "method": {"name": "r²SCAN", "program": "dft", "known_error": "In our tests on 21 metals, its reflectance near 633 nm missed the measured one by 4 percentage points in the median, but by 19 to 28 in copper, TiN and AuAl₂, and in an earlier test by 38 in VN."}, "notes": ["The spectrum is that of independent particles, without local fields or spin–orbit coupling. The free electrons' damping isn't calculated, but taken as 0.1 eV. The transitions between bands are smeared by 0.1 eV, and their lifetimes, which would smooth peaks and dips, are left out.", "A reflectance is a flat surface's at normal incidence, and the colour is that of its mirror reflection in daylight. They and ε are means over polarisations. The film is free-standing and has that mean ε, and the sunlight is AM1.5G. The sphere is far smaller than the wavelength, and a value for a range is a mean over photon energy. The dip is the lowest clear local minimum from 390 to 750 nm, and its place is only rough.", "The lowest plasmon is taken as the first energy at which ε₁ rises through zero with an ε₂ under 2, or under 5 if that zero is sharp. The strongest peak of energy loss can lie far higher. Over 8 eV ε₁ often grazes zero, so the plasmon can be many eV wide, and another zero could have counted. Its energy hasn't been tested against measurement."], "structure": {"cell": {"a": 6.038, "c": 6.052}, "sites": [["V", "2a", 0, 0, 0], ["V", "8f", 0.25, 0.25, 0.25], ["Mo", "4c", 0, 0.5, 0], ["Ir", "2b", 0, 0, 0.5]], "relaxed_in": "r²SCAN", "starting_structure": "a calculated one from the Alexandria database"}, "values": {"unscreened_plasma_energy_of_free_electrons_eV": 5.33, "polarisation_of_plasmon_and_onset": "none, as they are those of the mean ε", "lowest_plasmon_eV": 11.2, "interband_onset_eV": null, "reflectance_percent": {"450 nm": 55, "550 nm": 59, "633 nm": 63, "650 nm": 62}, "permittivity_at_633_nm": {"ε1": -2.4, "ε2": 33}, "dip_in_reflectance": {"wavelength_nm": 480, "reflectance_percent": 55}, "interband_ε2": {"0.5 eV": 76, "0.75 eV": 62, "1 eV": 56, "1.25 eV": 44, "1.5 eV": 39, "2 eV": 31, "3 eV": 29, "5 eV": 10}, "plasmonic_quality_−ε1/ε2_at_633_nm": 0.07, "colour_CIELAB": {"L*": 81, "a*": 3, "b*": 3, "C*": 4}, "sunlight_absorbed_by_an_opaque_piece_percent": 35, "daylight_through_a_10_nm_film_percent": 16, "width_of_hyperbolic_range_eV": 0.0, "absorption_of_a_small_sphere_in_water_um2_per_um3": {"400 to 700 nm": 9.2, "700 to 1350 nm": 3.4}, "mean_interband_ε2_from_800_to_2500_nm": 54}, "ground_state": {"method": "r²SCAN", "program": "dft", "energy_above_hull_meV_per_atom": 16, "magnetic_order": "none"}, "notes_on_the_results": {"notes": ["The mean ε₁ first rises through zero at 2.34 eV, but with an ε₂ of 24 that is too damped to count as a plasmon. The lowest zero that is sharp, or has little loss, is the plasmon at 11.20 eV.", "Up to 8 eV, the mean ε₂ of the transitions between bands has a local peak of 29 at 3.6 eV. It is already over 1 at 0.3 eV, the lowest energy that is looked at, so no onset is given. A clear window, in which it stays under 1 just above the plasmon, is looked for only where the plasmon lies under 5 eV.", "The absorption of a small sphere of it in water has no strong, clear peak between 0.5 and 5 eV, but rises to 42 μm² per μm³ by 5 eV. The sphere's plasmon needs ε₁ near −3.5 and a small ε₂.", "From 3.08 eV to 3.37 eV, ε₁ is negative for one polarisation and positive for another, and that is the widest of several such stretches. But to count as hyperbolic it has to be larger in size than ε₂ in both, and no such range is 0.05 eV wide. Within that stretch it comes nearest at 3.15 eV, where ε is 1.1 + 28i across c and −1.2 + 30i along c."]}, "run_times": {"this_property": ["r²SCAN single point with independent-particle optics (8 atoms, 500 k-points, 131 bands, k·p interpolation between the k-points): 83 s on 4 vCPUs (AMD EPYC)."]}}